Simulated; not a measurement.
{"formula": "Sr3U2PuN6", "space_group": "C2/m", "property": "magnetic ground state among collinear orders", "method": {"name": "r²SCAN", "program": "dft", "known_error": "On compounds of Ce, Yb and the actinides in our tests, it told rightly whether a magnet has a net moment or is an antiferromagnet in 29 of 41, and gave moments to 30 of 43 that have no magnetic order."}, "notes": ["The moments are spins alone, and a site's is that within a sphere whose radius is about 0.4 of its atom's shortest bond.", "A label such as Sr1 counts that element's sites, in the structure's order.", "The values with spin–orbit coupling rest on a further run, with no atom moved and the spins started along c. All the others leave it out. A small change in an actinide's spin doesn't show that the coupling matters little.", "The polarisation is averaged over about 0.1 eV.", "A partly filled 5f shell has several states in r²SCAN, and a calculation can end in one that is up to 0.1 eV per atom above the lowest, with another gap and another ranking of the magnetic orders. In our tests, r²SCAN's volumes for metals with moments on uranium, plutonium or americium ran from 6% too small to 15% too large. In our tests against measurement, r²SCAN bound U₂N₃ too strongly, by 0.12 to 0.15 eV per atom, though it had UN's formation energy right.", "The moments on uranium and plutonium are the spins alone, without the orbital moment, which opposes the spin and is usually as large or larger. The real moments on uranium and plutonium, and their order, may be quite different, and in many such metals they vanish. With five 5f electrons plutonium's real moment is about 1 μB at most, and with six it is zero, so a larger spin here doesn't mean a larger real moment.", "r²SCAN can give a metal moments that are too large, or that the real one lacks, and can choose the wrong order."], "caution": "Some of these results are doubtful; see the notes after them.", "structure": {"cell": {"a": 15.685, "b": 3.598, "c": 7.273, "beta": 104.21}, "sites": [["Sr", "2a", 0, 0, 0], ["Sr", "4i", 0.3358, 0, 0.6666], ["U", "4i", 0.3332, 0, 0.1697], ["Pu", "2c", 0, 0, 0.5], ["N", "4i", 0.1624, 0, 0.6221], ["N", "4i", 0.1803, 0, 0.0534], ["N", "4i", 0.4787, 0, 0.2577]], "relaxed_in": "r²SCAN", "starting_structure": "a calculated one from the Alexandria database"}, "values": {"magnetic_order": "ferromagnetic", "kind_of_order_is_decided_in_this_method": true, "net_moment_μB_per_formula_unit": 7.88, "magnetisation_T": 0.46, "site_moments_μB": {"Sr1": 0.04, "Sr2": 0.04, "U": 1.12, "Pu": 4.33, "N1": -0.1, "N2": -0.09, "N3": -0.12}, "spin_polarisation_at_fermi_level_percent": 77, "with_spin_orbit": {"sizes_of_spin_moments_μB": {"U": 1.01, "Pu": 4.12}, "net_spin_moment_μB_per_formula_unit": 7.51}, "without_it_on_the_same_k_points": {"sizes_of_spin_moments_μB": {"U": 1.12, "Pu": 4.33}, "net_spin_moment_μB_per_formula_unit": 7.89}, "list_of_orders": [{"order": "parallel spins", "energy_meV_per_magnetic_atom": 0}, {"order": "spins opposed in none of the Pu–U pairs at 3.57 Å, none of the U–U pairs at 3.60 Å and all of the Pu–U pairs at 6.26 Å", "energy_meV_per_magnetic_atom": 5.6}, {"order": "spins opposed in none of the Pu–U pairs at 3.57 Å, half of the U–U pairs at 3.60 Å and all of the Pu–U pairs at 6.26 Å", "energy_meV_per_magnetic_atom": 6.8}, {"order": "Pu opposed to U (spins opposed in all of the Pu–U pairs at 3.57 Å, none of the U–U pairs at 3.60 Å and all of the Pu–U pairs at 6.26 Å)", "energy_meV_per_magnetic_atom": 43}]}, "ground_state": {"method": "r²SCAN", "program": "dft", "energy_above_hull_meV_per_atom": 17}, "notes_on_the_results": {"notes": ["By their coarse meshes of k-points, the list's energies can be several meV off.", "This is the lowest state found from 14 collinear starts. The list's distances and energies, per U or Pu atom, are from rougher runs with fewer k-points, on the structure relaxed from parallel spins. With the two compared states relaxed and with the full k-points, the best other state lies 5.0 meV per U or Pu atom higher. The list leaves out further states, from +10.0 up.", "It isn't a half-metal: the minority spin has a gap of 1.47 eV, but the Fermi level lies 0.24 eV above it. DFT can miss strong correlation in the 5f bands of uranium and plutonium, so the real states at the Fermi level may be quite different."]}}